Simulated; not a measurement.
{"formula": "TiTaPd4", "space_group": "P4/mmm", "property": "electric field gradients and quadrupole couplings", "method": {"name": "r²SCAN", "program": "our DFT code", "known_error": "In our tests on 74 crystals, 83 quadrupole couplings of various elements lay typically 10% from the measured ones, and within 25% four times in five, though small ones can be far off."}, "notes": ["The gradients are for atoms at rest. Vzz is the tensor's principal value of largest size. A coupling is the size of eQVzz/h, for the isotope's tabulated quadrupole moment Q (Stone, IAEA, INDC(NDS)-0833, 2021). A site's number counts its element's sites in the structure's order.", "Spin–orbit coupling is left out, which can move the gradients at and beside Ta. In our tests it moved some heavy elements' by next to nothing, and Bi's in Bi₂Se₃ by over half."], "caution": "Some of these results are doubtful; see the notes after them.", "structure": {"cell": {"a": 3.316, "c": 8.475}, "sites": [["Ti", "1a", 0, 0, 0], ["Ta", "1d", 0.5, 0.5, 0.5], ["Pd", "2g", 0, 0, 0.3387], ["Pd", "2h", 0.5, 0.5, 0.16]], "relaxed_in": "r²SCAN", "starting_structure": "a calculated one from the Alexandria database"}, "values": {"sites": {"Ti": {"Vzz_1e21_V_per_m2": 0.77, "asymmetry": 0.0, "Vzz_axis": "along c (towards a neighbouring Pd)", "isotope": "49Ti", "quadrupole_coupling_size_MHz": 4.6, "highest_NQR_line_MHz": 0.986}, "Ta": {"Vzz_1e21_V_per_m2": 1.13, "asymmetry": 0.0, "isotope": "181Ta", "quadrupole_coupling_size_MHz": 86.5, "highest_NQR_line_MHz": 18.5}, "Pd1": {"Vzz_1e21_V_per_m2": -8.24, "asymmetry": 0.0, "isotope": "105Pd", "quadrupole_coupling_size_MHz": 132, "highest_NQR_line_MHz": 39.5}, "Pd2": {"Vzz_1e21_V_per_m2": -8.38, "asymmetry": 0.0, "isotope": "105Pd", "quadrupole_coupling_size_MHz": 134, "highest_NQR_line_MHz": 40.1}}}, "ground_state": {"method": "r²SCAN", "program": "our DFT code", "energy_above_hull_meV_per_atom": 13, "magnetic_order": "none"}, "notes_on_the_results": {"notes": ["The gradient at Pd1 and Pd2 is what is left of large parts that cancel. In our repeats of gradients over 0.3 × 10²¹ V/m² that passed our other checks, our DFT code's and VASP's sizes differed by over a quarter at 3 of 36 sites of Pd and 12 of 55 of Pt.", "At Ta, Pd1 and Pd2, a coarser mesh of k-points may change the gradient by up to a quarter, or by 0.04 × 10²¹ V/m² where it is small.", "The remaining notes are on the crystal's structure and ground state.", "The crystal's relaxation began in space group Pmmm with 6 atoms in the primitive cell, and ended within 0.03 Å of the higher symmetry of space group P4/mmm."]}, "run_times": {"this_property": ["Our DFT code, r²SCAN single point with electric field gradients (6 atoms, 4,332 k-points): 12 s on 16 vCPUs (AMD EPYC).", "Our DFT code, r²SCAN single point with electric field gradients (6 atoms, 1,960 k-points): 23 s on 4 vCPUs (AMD EPYC).", "Together these used 4.7 vCPU-minutes."]}}